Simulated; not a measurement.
{"formula": "AcBrF2", "space_group": "Cmcm", "property": "band gap", "method": {"name": "HSE06, without phonons or spin–orbit coupling, but for the values that name the coupling", "program": "dft"}, "notes": ["HSE06's band edges were sought on its k-mesh, at points where the ground state's bands lie at or near their edges, and where its own levels pointed to a narrower gap. So a place that symmetry doesn't fix is usually taken from those bands, and is only rough.", "The change that spin–orbit coupling makes to the gap is from HSE06 made self-consistent with it.", "Coordinates of k are in the reciprocal axes of the conventional cell."], "caution": "The crystal's structure or ground state is in some doubt; see the notes after the results.", "values": {"band_gap_eV": 6.1, "gap_type": "indirect", "valence_top_at": "near k = (0.4, 0, 0)", "conduction_bottom_at": "Γ", "least_direct_gap_eV": 6.14, "least_direct_gap_at": "Γ", "band_gap_with_spin_orbit_eV": 6.08, "gap_type_with_spin_orbit": "indirect, but nearly direct", "least_direct_gap_with_spin_orbit_eV": 6.1}, "structure": {"cell": {"a": 4.229, "b": 11.354, "c": 7.356}, "sites": [["Ac", "4c", 0, 0.2238, 0.25], ["Br", "4c", 0, 0.9445, 0.25], ["F", "8f", 0, 0.3129, 0.5652]], "relaxed_in": "r²SCAN", "starting_structure": "a calculated one from the Alexandria database"}, "ground_state": {"method": "r²SCAN", "program": "dft", "energy_above_hull_meV_per_atom": 22, "band_gap_eV": 5.57, "band_gap_with_spin_orbit_eV": 5.56, "magnetic_order": "none"}, "notes_on_the_results": {"notes": ["The remaining notes are on the crystal's structure and ground state.", "The crystal lies 22 meV per atom above another structure of this formula, one from our own calculations in space group R-3m."], "on_the_method": {"known_error": "In our tests on 19 halides to which it gave over 6 eV, HSE06 was 2 eV narrower than the measured gap on average."}}, "run_times": {"this_property": ["HSE06 single point with band energies, 2 runs (8 atoms): 12 s (32 k-points, bands at 2 k-points) and 19 s (45 k-points, bands at 4 k-points) on 16 vCPUs (Intel Xeon).", "HSE06+SOC single point with band energies (8 atoms, 32 k-points, bands at 2 k-points): 3.0 min on 32 vCPUs (AMD EPYC).", "Together these used 1.8 vCPU-hours."]}}